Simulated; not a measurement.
{"formula": "K2MgPuO6", "space_group": "Fm-3m", "property": "refractive index and optical absorption", "method": {"name": "r²SCAN with spin–orbit coupling, by independent particles, with the shift that would give HSE06's gap without the coupling, and without excitons, local fields or phonons", "program": "dft", "known_error": "In our tests it missed 15 measured gaps of compounds of Tl, Pb or Bi by 0.4 eV on average, mostly too low, and eight refractive indices were 4% too high."}, "notes": ["Each transition is smeared by 0.1 eV, which limits how well an onset is placed.", "The remaining notes are on the crystal's structure and ground state.", "The ground state's two gaps alone don't show whether spin–orbit coupling has inverted the bands.", "Where empty 5f levels set the gap, that in r²SCAN can be far narrower than a hybrid functional's, and we haven't tested it against measurement.", "With spin–orbit coupling a gap in r²SCAN is usually too narrow, unless the bands are inverted, so it needn't be nearer the real one than the gap without."], "caution": "Some of these results are doubtful; see the notes after them.", "values": {"refractive_index_at_long_wavelengths": 2.2, "electronic_permittivity": 4.84, "refractive_index_at_589_nm": 2.47, "abbe_number": null, "onset_of_direct_absorption_at_1_per_μm_eV": 1.94, "onset_above_band_gap_eV": 0.0, "onset_of_direct_absorption_at_10_per_μm_eV": 2.11, "direct_absorption_at_589_nm_per_μm": 9.8, "efficiency_of_an_ideal_solar_cell_0.5_μm_thick_by_direct_absorption_percent": 23.2}, "structure": {"cell": {"a": 8.157}, "sites": [["K", "8c", 0.25, 0.25, 0.25], ["Mg", "4a", 0, 0, 0], ["Pu", "4b", 0.5, 0.5, 0.5], ["O", "24e", 0.2591, 0, 0]], "relaxed_in": "r²SCAN", "starting_structure": "a calculated one from the Alexandria database"}, "ground_state": {"method": "r²SCAN", "program": "dft", "energy_above_hull_meV_per_atom": 99, "magnetic_order": "none"}, "notes_on_the_results": {"notes": ["Every transition is moved up by 1.69 eV, which without the coupling would make the least direct gap 2.21 eV, as in HSE06. The coupling narrows r²SCAN's least direct gap by 0.27 eV, to 0.25 eV, which the shift makes 1.94 eV. The band gap is taken as 1.94 eV too, since the change in r²SCAN's would leave the one in HSE06 at 1.95 eV, above that direct gap.", "The absorption at 589 nm is rough: near that height above the edge, a sum on this k-mesh without the coupling is up to 180% off the converged absorption. The absorption that is given below without the coupling is the converged one.", "Up to 9 eV, the mean ε₂, smoothed by 0.1 eV, has peaks of 2.1 at 2.1 eV, 5.3 at 3.7 eV, 4.4 at 6.2 eV and 5.6 at 7.1 eV.", "Light of 589 nm lies above the direct gap, so the index there is the real part of a complex one, which we haven't tested and which can change fast with the wavelength. The index doesn't rise from 656 nm to 486, where it is 2.61 and 2.29, so it has no Abbe number.", "Sunlight (AM1.5G) offers 16.0 mA/cm² above the band gap of 1.94 eV, of which a film 500 nm thick on a mirror, with no reflection at its front, absorbs 15.4. With only the radiative loss of a perfect absorber with that gap, a film's efficiency would be 23.2%. That is as uncertain as the absorption near the edge.", "Without the coupling, by the same functional and shift, absorption would reach 1 per μm at 3.11 eV, which is 0.90 eV above its band gap of 2.21 eV; the index at 589 nm would be 2.36; a film's efficiency would be 5.8%.", "The shift exceeds the unshifted direct gap with the coupling, so the strength of the absorption near the edge is uncertain. r²SCAN misplaces the f levels of Pu, so the transitions from or to them are unreliable."]}, "run_times": {"this_property": ["r²SCAN single point (10 atoms, 4×4×4 k-mesh): 4 s on 4 vCPUs (Intel Xeon).", "HSE06 single point with band energies (10 atoms, 5×5×5 k-mesh, bands at 4 k-points): 50 s on 16 vCPUs (Intel Xeon).", "r²SCAN+SOC single point with band energies (10 atoms, 5×5×5 k-mesh, with a search for the band edges over many further k-points): 51 s on 16 vCPUs (Intel Xeon).", "r²SCAN+SOC ground state and band symmetries (10 atoms, 6×6×6 k-mesh): 14 s on 16 vCPUs (Intel Xeon).", "r²SCAN+SOC single point with independent-particle optics (10 atoms, 6×6×6 k-mesh, 30×30×30 k-mesh for the optics, 84 empty bands): 23 min on 16 vCPUs (Intel Xeon).", "r²SCAN single point with independent-particle optics (10 atoms, 6×6×6 k-mesh, 30×30×30 k-mesh for the optics, 42 empty bands): 2.1 min on 16 vCPUs (Intel Xeon).", "r²SCAN single point with independent-particle optics (10 atoms, 6×6×6 k-mesh, 42 empty bands, k·p interpolation between the k-points): 1.8 min on 4 vCPUs (Intel Xeon).", "Together these used 7.4 vCPU-hours."]}}